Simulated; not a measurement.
{"formula": "Cr2Pd3Pt3", "space_group": "Pmmm", "property": "orbital make-up of the electronic states", "method": {"name": "r²SCAN, with Löwdin's projections of the states", "program": "our DFT code", "known_error": "In our tests on 61 crystals, our DFT code and VASP agreed within 0.05 eV on a centre and 1 point on a share nine times in ten, but another choice of orbitals often changes a share by 10 to 60% of itself, and typically moves a centre by 0.1 eV, or by 0.3 for an early metal's d and 0.7 for a metal's p."}, "notes": ["Our DFT code projects the states on free atoms' orbitals, made orthogonal by Löwdin's method, and our own script averages over energy, so counts and shares are approximate.", "A shell's centre is the mean energy of the middle 80% of its filled states, over all its element's atoms, and its marks are the means around their 10% and 90% points. Its count includes its share of the bonds, so a formally empty shell has one too.", "Energies are from the Fermi level, and states are counted down to −12 eV, or −17 for Cr 3d. A shell may have gaps between its marks, so its centre is a mean and needn't be a level. Weight in a distant band can pull a mark far out, and the centre too.", "Densities of states are of both spins, and are converged to about 5%, except beside narrow peaks and in dips. Those at the Fermi level are averaged over about 0.1 eV, so beside a steep edge they take in its tail.", "The rest of the states lies in shells that aren't named, such as most elements' outer s, or in no orbital, as between the atoms. Most metals' empty p shells aren't projected on, so their neighbours' counts and shares take in part of that weight.", "These states are calculated without spin–orbit coupling, which would split Pt 5d.", "The remaining notes are on the crystal's structure and ground state.", "r²SCAN puts the magnetic metals Cr, Fe and Co too low in energy beside many of their compounds, so one that has been made can seem unstable, most of all where that element is among its competing phases.", "r²SCAN can give a metal moments that are too large, or that the real one lacks, and can choose the wrong order."], "values": {"filled_shells": {"Cr 3d": {"electrons_per_atom": 4.8, "centre_eV": -2.06, "lower_mark_eV": -4.9, "upper_mark_eV": -0.4}, "Pd 4d": {"electrons_per_atom": 9.3, "centre_eV": -3.05, "lower_mark_eV": -5.2, "upper_mark_eV": -0.8}, "Pt 5d": {"electrons_per_atom": 9.0, "centre_eV": -3.35, "lower_mark_eV": -5.5, "upper_mark_eV": -0.9}}, "states_at_the_fermi_level_per_eV_per_atom": 1.27, "mean_states_per_eV_per_atom_in_ranges_from_the_fermi_level": {"−1.5 to 0 eV": 1.19, "−0.3 to 0 eV": 1.4, "0 to 0.3 eV": 0.92, "0 to 1.5 eV": 0.49}, "shares_at_the_fermi_level_percent": {"Pt 5d": 34, "Pd 4d": 33, "Cr 3d": 26, "the rest": 7}, "states_at_the_fermi_level_per_eV_per_atom_of_its_element": {"Cr 3d": 1.3, "Pd 4d": 1.13, "Pt 5d": 1.16}}, "structure": {"cell": {"a": 3.901, "b": 3.89, "c": 7.808}, "sites": [["Cr", "2q", 0, 0, 0.2508], ["Pd", "1e", 0, 0.5, 0], ["Pd", "2t", 0.5, 0.5, 0.2486], ["Pt", "1b", 0.5, 0, 0], ["Pt", "1d", 0.5, 0, 0.5], ["Pt", "1g", 0, 0.5, 0.5]], "relaxed_in": "r²SCAN", "starting_structure": "a calculated one from the Alexandria database"}, "ground_state": {"method": "r²SCAN", "program": "our DFT code", "energy_above_hull_meV_per_atom": 25, "magnetic_order": "antiferromagnetic"}, "notes_on_the_results": {"notes": ["Within 1.5 eV of the Fermi level the density of states, per eV and atom and averaged over about 0.1 eV, is highest (1.43) at −0.20 eV. Within 1.5 eV of the Fermi level it is lowest (0.15) at the upper end of that range.", "The remaining notes are on the crystal's structure and ground state.", "The crystal lies 25 meV per atom above another structure of this formula, one from our own calculations in space group P4/mmm."]}, "run_times": {"this_property": ["Our DFT code, r²SCAN single point with density of states (16 atoms, 245 k-points, 1,296-point k-mesh for the density of states, spin-polarised): 1.7 min on 16 vCPUs (AMD EPYC)."]}}